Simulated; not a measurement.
{"formula": "In2SnO5", "space_group": "Pnma", "property": "spin–orbit splittings at the band edges", "method": {"name": "r²SCAN with spin–orbit coupling", "program": "dft", "known_error": "In our tests on 11 semiconductors with no atom heavier than tellurium, r²SCAN's split-off energies were typically 5% under the measured ones (in Carrier and Wei, arXiv:cond-mat/0403409), while its gaps are usually too narrow, and its spin splittings have had only one test against measurement (Sakano et al., arXiv:1205.3005)."}, "notes": ["The bands, and so the gap, were made self-consistent with spin–orbit coupling, with no atom moved.", "The crystal has an inversion, which with time reversal keeps every level twofold, so no band's spins are split.", "Coordinates of k are in the reciprocal axes of the conventional cell.", "The remaining notes are on the crystal's structure and ground state.", "The gap of an oxide of Zn, Cd, In or tetravalent Sn in r²SCAN is often half the real one."], "values": {"r²SCAN_gap_without_the_coupling_eV": 1.6, "r²SCAN_gap_with_the_coupling_eV": 1.6, "valence_top_at": "near k = (0, 0.5, 0.44)", "conduction_bottom_at": "Γ", "valence_spin_splitting_meV": 0, "valence_spin_splitting_coefficient_α_eV_Å": 0, "conduction_spin_splitting_meV": 0, "conduction_spin_splitting_coefficient_α_eV_Å": 0}, "structure": {"cell": {"a": 7.239, "b": 3.675, "c": 15.129}, "sites": [["In", "4c", 0.0914, 0.25, 0.092], ["In", "4c", 0.1479, 0.25, 0.7395], ["Sn", "4c", 0.1214, 0.25, 0.4269], ["O", "4c", 0.3033, 0.25, 0.3273], ["O", "4c", 0.3568, 0.25, 0.5078], ["O", "4c", 0.3862, 0.25, 0.1528], ["O", "4c", 0.4101, 0.25, 0.6838], ["O", "4c", 0.4263, 0.25, 0.9588]], "relaxed_in": "r²SCAN", "starting_structure": "a calculated one from the Alexandria database"}, "ground_state": {"method": "r²SCAN", "program": "dft", "energy_above_hull_meV_per_atom": 77, "magnetic_order": "none"}, "notes_on_the_results": {"notes": ["Without the coupling, neither edge is a threefold level that lies clear of the other bands, so no split-off energy is given."]}, "run_times": {"this_property": ["r²SCAN+SOC single point with band energies (32 atoms, 24 k-points, with a search for the band edges over many further k-points): 33 s on 16 vCPUs (AMD EPYC)."]}}